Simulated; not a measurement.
{"formula": "MgZnSe2", "space_group": "Cm", "property": "vacancy", "of": {"defect": "Se vacancy", "site": ["Se", "2a", 0.932, 0, 0.3161], "charge": 0}, "method": {"name": "r²SCAN+rVV10 supercell, relaxed in a fixed cell", "program": "dft", "known_error": "In 25 pure metals the vacancy's energy was 0.3 eV from the measured one on average and up to 1.1 eV off, and five vacancies other than O's in compounds with a gap were 0.2 to 1.1 eV too low; no alloy or metallic compound was checked, and of magnetic compounds only two oxides, whose O vacancies were 0.3 and 0.9 eV too high."}, "notes": ["It is in a supercell of 64 atoms that repeats every 10.8 Å.", "In the compound the chemical potential of Se is at most its element's, and wherever it is lower, the vacancy costs less by as much.", "Only the neutral defect was calculated, though in a crystal with a gap a charged one may cost less.", "An element's sites are numbered in the order in which the structure lists them.", "The remaining notes are on the crystal's structure and ground state.", "The gap in r²SCAN+rVV10 is typically 20 to 30% too narrow, by our tests."], "values": {"formation_energy_with_its_atom_put_in_its_element_eV": 4.03, "the_same_with_no_atom_moved_eV": 4.72, "element_as": "trigonal Se (space group P3_121)", "change_of_net_moment_muB": 0.0}, "structure": {"cell": {"a": 13.558, "b": 4.078, "c": 7.106, "beta": 99.82}, "sites": [["Mg", "2a", 0, 0, 0], ["Mg", "2a", 0.2461, 0, 0.7402], ["Zn", "2a", 0.4944, 0, 0.492], ["Zn", "2a", 0.7483, 0, 0.2495], ["Se", "2a", 0.1913, 0, 0.0683], ["Se", "2a", 0.4371, 0, 0.8005], ["Se", "2a", 0.6781, 0, 0.5452], ["Se", "2a", 0.932, 0, 0.3161]], "relaxed_in": "r²SCAN+rVV10", "starting_structure": "a calculated one from the Alexandria database"}, "ground_state": {"method": "r²SCAN+rVV10", "program": "dft", "energy_above_hull_meV_per_atom": 26, "magnetic_order": "none"}, "notes_on_the_results": {"notes": ["Of the sites that DFT relaxed, the cheapest is Se4.", "Relaxing moves the nearest atoms: 3 Zn by between 0.64 Å inwards and 0.62 Å outwards; 1 Mg by 0.33 Å inwards. The distances that shorten by 0.4 Å or more, to under 3.6 Å, are 1 Zn–Zn from 4.04 to 2.70 Å and 2 Mg–Zn from 4.08 to 3.30 Å.", "The crystal's gap in r²SCAN+rVV10 is 2.50 eV, and the vacancy leaves no level deep in it, and no free electrons or holes. Its filled levels lie up to about 0.1 eV above the valence band, so any electrons that it frees lie there or lower.", "A learned potential (PET-OMat) gave DFT its first guesses. It also pushed the atoms around this vacancy to look for other minima, and the lowest that it reached in that way led DFT to the form that counts. Such a search can miss a still lower one. Also relaxed: Se3 from a pushed guess, 0.06 eV higher (its largest move is Zn's 0.76 Å, its shortest new contact is Mg–Zn at 3.05 Å and its highest filled level lies about 0.3 eV above the valence band); Se3 from its first guess, 0.08 eV higher (its largest move is Zn's 0.69 Å and its shortest new contact is Zn–Zn at 2.96 Å); Se2, 0.10 eV higher (its largest move is Zn's 0.71 Å and its shortest new contact is Mg–Zn at 3.23 Å); Se1 from a pushed guess, 0.11 eV higher; Se4 from its first guess, 0.21 eV higher; Se1 from its first guess, 0.24 eV higher."]}, "run_times": {"this_property": ["The learned potential PET-OMat, relaxations of a supercell with a vacancy (63 atoms, 4 defect positions): 52 s on 16 vCPUs (Intel Xeon).", "r²SCAN+rVV10 relaxation in a fixed cell, 12 runs (9 k-points): from 53 s (63 atoms, 4 steps) to 1.7 min (63 atoms, 10 steps) on 16 vCPUs (AMD EPYC), summing to 16 min.", "r²SCAN+rVV10 single point, 31 runs (63 atoms): from 28 s (9 k-points) to 95 s (9 k-points, spin-polarised) on 16 vCPUs (AMD EPYC), summing to 35 min.", "r²SCAN+rVV10 single point, 2 runs (8 atoms): 16 s (72 k-points) and 19 s (96 k-points) on 4 vCPUs (AMD EPYC).", "Together these used 14 vCPU-hours.", "Its runs, timed or not, include those on the perfect crystal, but not any shared ones behind its element's energy."]}}